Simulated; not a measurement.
{"formula": "Zn2VO4(OH)", "space_group": "Pnma", "property": "effective masses", "method": {"name": "r²SCAN without spin–orbit coupling or phonons, as the bare bands' conductivity masses, averaged over each edge's carriers at 300 K", "program": "The DFT code and BoltzTraP2 26.3.1"}, "notes": ["A carrier's mass is the harmonic mean over directions.", "The distance to the next band is the least at one k-point, among the states within 0.1 eV of the edge.", "The remaining notes are on the crystal's structure and ground state.", "In our tests on thirteen oxides of pentavalent V, the gap in r²SCAN was from 13% narrower than the measured one to 30% wider, and more often wider."], "caution": "Some of these results are doubtful; see the notes after them.", "values": {"electron_mass_mₑ": 5.4, "electron_masses_by_direction_mₑ": {"along c": 3.8, "along b": 6.1, "along a": 7.6}, "electron_density_of_states_mass_mₑ": 6.2, "effective_density_of_conduction_states_at_300_K_per_cm3": 3.9e+20, "conduction_bottom_at": "Γ", "distance_to_the_next_conduction_band_eV": 0.0, "hole_mass_mₑ": 2.5, "hole_masses_by_direction_mₑ": {"along b": 1.2, "along c": 3.4, "along a": 21}, "hole_density_of_states_mass_mₑ": 3.1, "effective_density_of_valence_states_at_300_K_per_cm3": 1.4e+20, "valence_top_at": "Γ", "distance_to_the_next_valence_band_eV": 0.0}, "structure": {"cell": {"a": 14.601, "b": 6.002, "c": 8.857}, "sites": [["Zn", "4c", 0.0749, 0.25, 0.0872], ["Zn", "4c", 0.2907, 0.25, 0.1538], ["Zn", "8d", 0.1397, 0.5053, 0.3726], ["V", "4c", 0.0753, 0.25, 0.6869], ["V", "4c", 0.3398, 0.25, 0.5177], ["O", "4c", 0.0612, 0.25, 0.3156], ["O", "4c", 0.0998, 0.25, 0.8725], ["O", "4c", 0.2556, 0.25, 0.3721], ["O", "4c", 0.2775, 0.25, 0.9254], ["O", "4c", 0.4411, 0.25, 0.4349], ["O", "4c", 0.4597, 0.25, 0.8442], ["O", "8d", 0.1224, 0.0125, 0.6086], ["O", "8d", 0.1677, 0.5117, 0.1294], ["H", "4c", 0.2136, 0.25, 0.8911], ["H", "4c", 0.4986, 0.25, 0.148]], "relaxed_in": "r²SCAN", "starting_structure": "a calculated one from the Materials Project"}, "ground_state": {"method": "r²SCAN", "program": "dft", "energy_above_hull_meV_per_atom": 0, "magnetic_order": "none"}, "notes_on_the_results": {"on_the_method": {"known_error": "We have no test on bands as narrow as its electrons', whose masses depend strongly on the functional, and whose real carriers often hop as small polarons, while in our tests the holes' masses of nine semiconductors were 13% off HSE06's."}}, "run_times": {"this_property": ["r²SCAN single point with band energies, 7 runs (72 atoms, 12 k-points): from 23 s (bands at 24 k-points) to 3.0 min (bands at 230 k-points) on 16 vCPUs (AMD EPYC), summing to 13 min.", "BoltzTraP2, band interpolation and Boltzmann transport (72 atoms, 17 bands, 416 irreducible k-points): 4 s on 4 vCPUs (Intel Xeon).", "Together these used 3.6 vCPU-hours."]}}